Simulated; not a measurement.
{"formula": "Sc3Ni2In3", "space_group": "P-62m", "property": "plasma frequency and Fermi velocity", "method": {"name": "r²SCAN", "program": "The DFT code and BoltzTraP2 26.3.1", "known_error": "In our tests on 28 metals, its plasma frequencies missed the measured ones by 13% in the median and were mostly too high, most of all in the magnets Fe and FeSn, at 1.7 and 2.6 times the measured."}, "notes": ["BoltzTraP2 interpolated the bands from 740 irreducible k-points. The sums over the Fermi surface are at 300 K, without spin–orbit coupling. The plasma frequency is Drude's, unscreened. All electrons are taken to have one mean free path λ, which isn't calculated. Correlations that make electrons heavier are left out."], "values": {"plasma_frequency_eV": 3.97, "rms_fermi_velocity_1e5_m_per_s": 4.57, "resistivity_times_mean_free_path_1e-16_ohm_m2": 15.4, "lowest_plasma_frequency_eV": 2.89, "highest_plasma_frequency_eV": 5.52, "resistivity_times_mean_free_path_along_best_axis_1e-16_ohm_m2": 8.02, "resistivity_times_mean_free_path_along_worst_axis_1e-16_ohm_m2": 28.3}, "structure": {"cell": {"a": 7.23, "c": 3.349}, "sites": [["Sc", "3f", 0.4204, 0, 0], ["Ni", "2d", "1/3", "2/3", 0.5], ["In", "3g", 0.7585, 0, 0.5]], "relaxed_in": "r²SCAN", "starting_structure": "a calculated one from the Alexandria database"}, "ground_state": {"method": "r²SCAN", "program": "dft", "energy_above_hull_meV_per_atom": 20, "magnetic_order": "none"}, "notes_on_the_results": {"notes": ["The plasma frequency is 2.89 eV in the ab plane and 5.52 along c, with a root mean square of 3.97. On their own k-mesh, these sums have 0.55 states per eV and atom at the Fermi level.", "The resistivity times λ is 28.3 × 10⁻¹⁶ Ω m² in the ab plane and 8.02 along c, with a harmonic mean of 15.4."]}, "run_times": {"this_property": ["r²SCAN single point with band energies, 2 runs (8 atoms, 432 k-points): 22 s (bands at 64 k-points) and 29 s (bands at 132 k-points) on 4 vCPUs (AMD EPYC).", "r²SCAN single point with band energies, 5 runs (8 atoms, 432 k-points): from 16 s (bands at 320 k-points) to 24 s (bands at 740 k-points) on 16 vCPUs (AMD EPYC), summing to 99 s.", "BoltzTraP2, band interpolation and Boltzmann transport, 4 runs (8 atoms, 6 bands): from 5 s (64 irreducible k-points) to 10 s (294 irreducible k-points) on 4 vCPUs (Intel Xeon), summing to 29 s.", "Together these used 32 vCPU-minutes."]}}